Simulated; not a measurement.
{"material": "amorphous La₃₇Si₃₄Al₁₉Ta₁₀ oxide", "family": "silicate, aluminate and oxynitride glasses", "design": {"Al": 19, "Mg": 0, "Sr": 0, "La": 37, "Y": 0, "Sc": 0, "Ta": 10, "Ti": 0, "nitrogen": 0}, "nominal_atomic_percent": {"La": 13.36, "Si": 12.27, "Al": 6.86, "Ta": 3.61, "O": 63.9}, "method": "A learned potential (a NEP fitted to r²SCAN) cooled 16 melts of about 401 atoms from 3530 K at 7 K/ps in LAMMPS. Anions were kept from pairing in the melts, and any percentage of N in the name is of the anions. The densities and neighbours are the potential's, at 300 K, over the 16 that stayed amorphous. The mean coordination counts the anions around a cation, which lie within 2.4 Å of Al, 3.2 Å of La, 2.1 Å of Si and 2.6 Å of Ta. The neighbours are counted in the same way. The rest are means over small cells, which the potential quenched faster. r²SCAN in the DFT code relaxed the atoms without spin, in a cell whose volume the potential had set, and HSE06 was run on the result. A gap lies between a cell's highest filled and lowest empty levels at Γ, so tail and defect states count. The formation energy is from the elements' crystals and O₂ and N₂ molecules, with no correction. The quench is many orders of magnitude faster than any real melt's, and the glass has no hydrogen or pores, so a deposited film may be denser or lighter. This composition may crystallise or unmix when it is really melted.", "check_against_measurements": {"summary": "This method's density was compared with 56 measurements on bulk silicate, aluminate and oxynitride glasses, of which 23 were new after the potential's last refit. It was 4% low on average and 11% low at worst, in the only glass with Ta, and a change between two glasses was off by 3.7% (root mean square). Only one glass had Ti, and every one with nitrogen also had Mg, Sr, Sc, Y or La. The number density is the same quantity over the known mean mass, so it has the same errors. No deposited film was compared, and nor was any gap, formation energy or coordination number.", "properties": {"density": {"bar": "met", "least_change_taken_as_resolved": "8%"}, "number density": {"bar": "met", "least_change_taken_as_resolved": "8%"}}}, "density_g_per_cm3": {"mean": 4.697, "standard_error": 0.016}, "atoms_per_nm3": {"mean": 69.679, "standard_error": 0.224}, "mean_coordination": {"mean": 5.475, "standard_error": 0.014}, "formation_energy_ev_per_atom": {"mean": -3.292, "standard_error": 0.008}, "r2scan_gap_ev": {"mean": 4.458, "standard_error": 0.04}, "hse06_gap_ev": {"mean": 5.629, "standard_error": 0.034}, "each_glass_density_g_per_cm3": [4.659, 4.562, 4.714, 4.631, 4.724, 4.727, 4.769, 4.725, 4.761, 4.646, 4.668, 4.785, 4.649, 4.783, 4.709, 4.64], "neighbours": {"Al": {"O": {"number": 4.243, "distance_angstrom": 1.792}}, "La": {"O": {"number": 7.407, "distance_angstrom": 2.583}}, "Si": {"O": {"number": 4.0, "distance_angstrom": 1.635}}, "Ta": {"O": {"number": 5.684, "distance_angstrom": 1.996}}}, "small_cells": {"asked": 6, "relaxed": 6, "with_hse06": 6, "whose_relaxation_ended_early": 0, "with_crystalline_order": 0}, "run_times": ["a learned potential's quench at 7 K/ps in LAMMPS, 4 melts to a run, 4 runs (399 to 402 atoms): 2,248 to 4,025 s each on 4 vCPUs (AMD EPYC).", "a learned potential's quench of 6 small cells in LAMMPS (83 atoms): 232 s on 4 vCPUs (AMD EPYC).", "r²SCAN relaxation, 6 runs (78 to 83 atoms): 27 to 136 s each on 16 vCPUs (AMD EPYC, Intel Xeon).", "r²SCAN single point, 6 runs (78 to 83 atoms): 7 to 18 s each on 16 vCPUs (AMD EPYC, Intel Xeon).", "HSE06 single point, 6 runs (78 to 83 atoms): 13 to 80 s each on 16 vCPUs (AMD EPYC, Intel Xeon)."]}